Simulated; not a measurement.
{"formula": "Y6MoSb2", "space_group": "P-62m", "property": "magnetic moments under pressure", "method": {"name": "r²SCAN+rVV10, from cells of slightly less and more volume with the shape and atoms relaxed, at 0 K", "program": "dft", "known_error": "In our tests of r²SCAN on three strongly magnetic metals, the net moment's fall with pressure was within 12% of the measured one in two of them, but three times too small in YFe₂, and in 29 crystals whose d ln m/d ln V was 1 or more, another meta-GGA found no magnetic order in half, and typically differed by a factor of two in the rest."}, "notes": ["The values leave out spin–orbit coupling."], "caution": "The crystal's structure or ground state is in some doubt; see the notes after the results.", "values": {"log_moment_slope_with_log_volume": 12.4, "hydrostatic_bulk_modulus_GPa": 61.0}, "structure": {"cell": {"a": 8.149, "c": 4.346}, "sites": [["Y", "3f", 0.4019, 0, 0], ["Y", "3g", 0.7609, 0, 0.5], ["Mo", "1a", 0, 0, 0], ["Sb", "2d", "1/3", "2/3", 0.5]], "relaxed_in": "r²SCAN+rVV10", "starting_structure": "a guess, made by putting other elements into another crystal's structure, and relaxing or resizing it with learned potentials"}, "ground_state": {"method": "r²SCAN+rVV10", "program": "dft", "energy_above_hull_meV_per_atom": 41, "magnetic_order": "ferrimagnetic"}, "notes_on_the_results": {"notes": ["With 2% less and more volume (steps of 0.02 in ln V), and the shape and atoms relaxed, in the same magnetic order, the pressure changes by +1.26 and −1.18 GPa, which is a bulk modulus of 61.0 GPa. Each 1% of volume changes a by 0.26% and c by 0.49%.", "The integral of the spin density's size, which is 0.25 μB per atom, changes by −28.57% when squeezed and by +20.85% when stretched, so d ln m/d ln V is 12.35. The net moment changes by −0.150 and +0.088 μB per formula unit.", "The remaining notes are on the crystal's structure and ground state.", "DFT often gives a metal weak moments that the real one lacks, so this one's may not be real."]}, "run_times": {"this_property": ["r²SCAN+rVV10 relaxation in a fixed cell, 9 runs (9 atoms, 432 k-points, spin-polarised): from 71 s (2 steps) to 1.7 min (3 steps) on 16 vCPUs (Intel Xeon), summing to 13 min."]}}